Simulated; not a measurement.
{"formula": "CoNi5Pd2", "space_group": "Immm", "property": "relaxed structure and formation energy", "method": {"name": "r²SCAN", "program": "dft", "known_error": "On magnetic metals in our tests, it missed measured formation enthalpies by 0.08 eV per atom and volumes by 2% on average. Its competing phases and elements may have used any of our builds. Put on one zero, their energies agreed within 0.13 meV per atom in nine of ten, but about one magnetic run in fifty ended in another state."}, "notes": ["A learned potential took the relaxation's first steps, and DFT finished it. No distortion of lower symmetry was looked for, except any that an order of spins or orbitals brings, so the crystal may be unstable against one.", "The hull is built from a list of measured and predicted phases of these elements, in the same method. Most of those were relaxed by a learned potential and then loosely by DFT, which in a few left the potential's cell as it was.", "In our tests the cohesive energies of 22 transition metals missed by 0.4 eV per atom on average, and a compound carries its elements' errors in proportion.", "The states at the Fermi level are averaged over about 0.1 eV.", "A label such as Ni1 counts that element's sites, in the structure's order.", "The formation energy is relative to ferromagnetic fcc Co (lower in r²SCAN than its usual form), ferromagnetic fcc Ni and fcc Pd (ferromagnetic in r²SCAN, unlike the real metal; the moments lower that metal by about 10 meV per Pd atom).", "Our list of phases has no other structure of this formula, so none was compared.", "r²SCAN puts the magnetic metals Cr, Fe and Co too low in energy beside many of their compounds, so one that has been made can seem unstable, most of all where that element is among its competing phases. In our tests, the formation energies of CoSb, Co₂P, Zr₂Co, HfCo₂, FeGe, FeSi and Cr₃Si lay about 0.1 to 0.2 eV per atom above measured ones, but those of Pt's alloys with Cr or Fe (CrPt₃, FePt, FePt₃ and Fe₃Pt) lay about as far below.", "r²SCAN can give a metal moments that are too large, or that the real one lacks, and can choose the wrong order."], "values": {"formation_energy_eV_per_atom": 0.074, "energy_above_hull_meV_per_atom": 88, "cohesive_energy_eV_per_atom": 4.45, "band_gap_eV": 0.0, "states_at_fermi_level_per_eV_per_atom": 0.87, "unenhanced_sommerfeld_coefficient_mJ_per_K2_per_mol_of_atoms": 2.05, "density_g_per_cm3": 9.86, "volume_Å3_per_atom": 11.9, "magnetic_order": "ferromagnetic", "kind_of_order_is_decided_in_this_method": true, "net_moment_μB_per_formula_unit": 6.13, "dimensions_of_bonding": 3, "is_polar": false, "nearest_neighbours_Å": {"Co–Ni": 2.43, "Ni–Ni": 2.44, "Pd–Pd": 2.57}, "neighbours": {"Co": "10 Ni (8 at 2.43 and 2 at 2.47 Å) and 2 Co at 2.57 Å [cuboctahedron]", "Ni1": "10 Ni (8 at 2.44 and 2 at 2.57 Å) and 2 Co at 2.47 Å [cuboctahedron]", "Ni2": "2 Co at 2.43 Å, 6 Ni at 2.44 to 2.57 Å and 3 Pd (1 at 2.57 and 2 at 2.62 Å)", "Pd": "6 Pd (2 at 2.57 and 4 at 2.81 Å) and 6 Ni (2 at 2.57 and 4 at 2.62 Å)"}, "lowest_mixture_of_other_formulas": [{"formula": "CoNi8", "space_group": "I4/mmm", "share_of_atoms": 0.536, "formation_energy_eV_per_atom": -0.007, "structure_is_from": "Alexandria"}, {"formula": "NiPd3", "space_group": "P4/mmm", "share_of_atoms": 0.333, "formation_energy_eV_per_atom": -0.023, "structure_is_by_analogy": true}, {"formula": "CoNi", "space_group": "Pmma", "share_of_atoms": 0.131, "formation_energy_eV_per_atom": -0.024, "structure_is_from": "our own calculations"}], "energy_above_that_mixture_meV_per_atom": 88}, "structure": {"cell": {"a": 2.569, "b": 4.945, "c": 14.993}, "sites": [["Co", "2a", 0, 0, 0], ["Ni", "2d", 0.5, 0, 0.5], ["Ni", "8l", 0, 0.2505, 0.3894], ["Pd", "4j", 0.5, 0, 0.261]], "relaxed_in": "r²SCAN", "before_relaxation": {"source": "a calculated one from the Alexandria database", "space_group": "Immm", "cell": {"a": 2.592, "b": 4.99, "c": 15.212}, "sites": [["Co", "2a", 0, 0, 0], ["Ni", "2d", 0.5, 0, 0.5], ["Ni", "8l", 0, 0.2513, 0.3892], ["Pd", "4j", 0.5, 0, 0.2609]]}}, "run_times": {"relaxation_and_ground_state": ["The learned potential PET-OMat, first guess at the structure, which DFT may not use (8 atoms): 10 s on 4 vCPUs (AMD EPYC).", "r²SCAN single point, 7 runs (8 atoms): from 15 s (400 k-points, light settings) to 47 s (400 k-points, spin-polarised, light settings) on 4 vCPUs (Intel Xeon), summing to 3.9 min.", "r²SCAN single point, 12 runs (spin-polarised): from 14 s (8 atoms, 400 k-points, light settings) to 37 s (16 atoms, 480 k-points) on 16 vCPUs, summing to 4.8 min.", "r²SCAN relaxation, 3 runs (spin-polarised): from 26 s (8 atoms, 405 k-points, 6 steps) to 2.5 min (16 atoms, 480 k-points, 5 steps) on 16 vCPUs (Intel Xeon), summing to 3.6 min.", "r²SCAN single point, 2 runs (16 atoms, 200 k-points, spin-polarised, light settings): 7.8 to 9.7 min each on 16 vCPUs (Intel Xeon).", "r²SCAN single point with band energies (8 atoms, 960 k-points, bands at 405 k-points, spin-polarised): 32 s on 16 vCPUs (Intel Xeon).", "Together these used 7.3 vCPU-hours."]}}